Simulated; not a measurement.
{"formula": "EuTiO3", "space_group": "Pm-3m", "property": "relaxed structure and ground state", "method": {"name": "vdW-DF3-opt2", "program": "VASP 6.6.1", "in_general": "The crystal is relaxed with density functional theory in VASP, a plane-wave PAW code, using vdW-DF3-opt2, a nonlocal van der Waals functional, with spin. DFT starts from a learned potential's guess (PET-MAD or PET-OMat) where that lies near the starting structure, and from the starting structure too where the guess goes far. A few collinear magnetic orders are tried wherever a moment survives, and the relaxation keeps the starting symmetry unless such an order lowers it. All this is at 0 K, for perfectly ordered crystals, without zero-point energy, spin–orbit coupling or a Hubbard U. VASP gives the energies, forces and stresses, and our own optimiser moves the atoms and the cell, with the stress corrected for the finite cutoff.", "caveats": ["The ground state's runs didn't search the filling of the open d or f shell, so a state of lower energy, perhaps with a gap, may have been missed."]}, "caution": "Some of these results are doubtful; see the notes after them.", "values": {"volume_Å3_per_atom": 11.83, "density_g_per_cm3": 6.96, "formation_energy_eV_per_atom": -3.404, "band_gap_eV": 0.0, "magnetic_order": "antiferromagnetic", "net_spin_moment_μB_per_formula_unit": 0.0, "largest_atomic_spin_moment_μB": 6.61}, "structure": {"cell": {"a": 3.896}, "sites": [["Eu", "1a", 0, 0, 0], ["Ti", "1b", 0.5, 0.5, 0.5], ["O", "3c", 0, 0.5, 0.5]], "relaxed_in": "vdW-DF3-opt2", "starting_structure": "a measured one from the Crystallography Open Database", "before_relaxation": {"space_group": "Pm-3m", "cell": {"a": 3.905}, "sites": [["Eu", "1a", 0, 0, 0], ["Ti", "1b", 0.5, 0.5, 0.5], ["O", "3c", 0, 0.5, 0.5]]}}, "measured": ["Measured at an unlisted temperature: a = 3.905 Å (Brous et al., Acta Crystallographica 6, 67, 1953; COD 2310755). The relaxed volume is 0.7% smaller."], "notes_on_the_results": {"notes": ["Relaxed EuTiO₃: space group Pm-3m, 5 atoms in the primitive cell, 11.83 Å³ per atom, 6.96 g/cm³", "Neighbours: Eu has 12 O at 2.75 Å [EuO₁₂ cuboctahedron]. Ti has 6 O at 1.95 Å [TiO₆ octahedron]. O has 2 Ti at 1.95 Å (180° apart) and 4 Eu at 2.75 Å. The shortest Eu–Ti distance is 3.37 Å, Eu–Eu 3.90 Å and Ti–Ti 3.90 Å.", "Formation energy: −3.404 eV per atom, from bcc Eu (space group Im-3m, antiferromagnetic in vdW-DF3-opt2), ω-Ti (space group P6/mmm; vdW-DF3-opt2 puts this form 12 meV per atom lower than hcp Ti) and O₂ molecules.", "Magnetism: undecided, since the lowest states are too close to rank with confidence. One has a net moment of 6.9 μB per formula unit, and the results here are for another, which is antiferromagnetic, with no net moment. Spins are opposed in all of the Eu–Eu pairs at 3.90 Å and in none at 5.51 Å. The spins form alternating (111) layers, 2.2 Å apart. The pairs that O bridges at over 140° are Eu–O–Eu at 5.51 Å (180°), all parallel. The moments within atomic spheres, whose radii are about 0.4 of each atom's shortest bond and so grow with it, are Eu ±6.61 μB.", "This is the lowest state found from 16 collinear starts. On the structure relaxed from parallel spins, rougher runs with fewer k-points give the states these energies in meV per Eu, by the share of Eu–Eu pairs that are opposed: this order (all at 3.90 Å and none at 5.51 Å), −6.7; parallel, 0; 2/3 at 3.90 Å and 2/3 at 5.51 Å, +4.3; 1/3 at 3.90 Å and 2/3 at 5.51 Å, +6.1. With the full k-points, and relaxed only where that promised a gain, this state lies 6.1 meV per Eu below parallel spins. This order promised next to none, so its structure is the one to which the parallel start relaxed.", "Band gap (vdW-DF3-opt2): none, as the valence and conduction bands overlap, by at least 0.04 eV. The density of states at the Fermi level, averaged over about 0.1 eV, is 0.56 per eV per atom. But vdW-DF3-opt2 puts europium's filled 4f states too high, which often closes a gap. The electrons here nearly fill whole bands, so the real crystal may well be a semiconductor."], "on_the_method": {"caveats": ["The density of states at the Fermi level, averaged over about 0.1 eV, is 0.56 per eV per atom. But vdW-DF3-opt2 puts europium's filled 4f states too high, which often closes a gap."]}}, "run_times": {"this_calculation": ["VASP, vdW-DF3-opt2 single point, 22 runs (spin-polarised): from 21 s (5 atoms, 5×5×5 k-mesh, light settings) to 2.5 min (10 atoms, 7×7×7 k-mesh) on 16 vCPUs, summing to 18 min.", "VASP, vdW-DF3-opt2 single point, 3 runs (20 atoms, 64 k-points, spin-polarised, light settings): 2.8 to 3.5 min each on 32 vCPUs (AMD EPYC), summing to 9.2 min.", "The learned potential PET-OMat, finite-difference Hessian to precondition DFT's relaxation (5 atoms): 10 s on 4 vCPUs (Intel Xeon).", "VASP, vdW-DF3-opt2 relaxation (5 atoms, 500 k-points, spin-polarised, 3 steps): 1.9 min on 16 vCPUs (AMD EPYC).", "VASP, vdW-DF3-opt2 single point with band energies (10 atoms, 7×7×7 k-mesh, bands at 45 k-points, spin-polarised): 4.9 min on 16 vCPUs (Intel Xeon).", "Together these used 12 vCPU-hours."]}}